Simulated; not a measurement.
{"formula": "SrGe", "space_group": "Cmcm", "property": "Bader charges", "method": {"name": "r²SCAN, with Bader's analysis of the density", "program": "our DFT code", "known_error": "In our tests on over 100 crystals, our DFT code's and VASP's mean charges of an element differed by 0.01 e in the median, and by about 0.3 e at most, in perchlorates, where our DFT code's match a calculation with all the electrons."}, "notes": ["A Bader charge is not an oxidation state: in a salt it's usually smaller, and in an alloy it also counts how the atoms share the space.", "Our own script averages the atoms' charges, and gives any maximum of the density on a bond between two like atoms of a non-metal or metalloid to those atoms.", "Electrons between the atoms, as in an electride, count as an atom's unless the density has a maximum there.", "The remaining notes are on the crystal's structure and ground state.", "A crystal with this formula and space group has been made, but this one began from another, predicted structure, and needn't have the same arrangement of atoms."], "values": {"mean_charges_e": {"Sr": 1.3, "Ge": -1.3}, "mean_basin_volumes_Å3": {"Sr": 21.7, "Ge": 36.0}}, "structure": {"cell": {"a": 4.819, "b": 13.966, "c": 6.86}, "sites": [["Sr", "4c", 0, 0.0447, 0.25], ["Sr", "4c", 0, 0.7748, 0.25], ["Ge", "8f", 0, 0.4079, 0.0621]], "relaxed_in": "r²SCAN", "starting_structure": "a calculated one from the Alexandria database"}, "ground_state": {"method": "r²SCAN", "program": "our DFT code", "energy_above_hull_meV_per_atom": 18, "magnetic_order": "none"}, "notes_on_the_results": {"notes": ["The remaining notes are on the crystal's structure and ground state.", "The crystal lies 18 meV per atom above another structure of this formula, a measured one (COD 2311053) in space group Cmcm too but with its atoms arranged differently."]}, "run_times": {"this_property": ["Our DFT code, r²SCAN single point with Bader charges (8 atoms, 420 k-points): 45 s on 4 vCPUs (Intel Xeon)."]}}